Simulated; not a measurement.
{"formula": "La3Ni2Ge7", "space_group": "Cmmm", "property": "optical response and colour of a metal", "method": {"name": "r²SCAN", "program": "dft", "known_error": "In our tests on 21 metals, its reflectance near 633 nm missed the measured one by 4 percentage points in the median, but by 19 to 28 in copper, TiN and AuAl₂, and in an earlier test by 38 in VN."}, "notes": ["The spectrum is that of independent particles, without local fields or spin–orbit coupling. The free electrons' damping isn't calculated, but taken as 0.1 eV. The transitions between bands are smeared by 0.1 eV, and their lifetimes, which would smooth peaks and dips, are left out.", "A reflectance is a flat surface's at normal incidence, and the colour is that of its mirror reflection in daylight. They and ε are means over polarisations. The film is free-standing and has that mean ε, and the sunlight is AM1.5G. The sphere is far smaller than the wavelength, and a value for a range is a mean over photon energy.", "r²SCAN misplaces the f levels of La, so the transitions from or to them are unreliable.", "The lowest plasmon is taken as the first energy at which ε₁ rises through zero with an ε₂ under 2, or under 5 if that zero is sharp. The strongest peak of energy loss can lie far higher. Over 8 eV ε₁ often grazes zero, so the plasmon can be many eV wide, and another zero could have counted. Its energy hasn't been tested against measurement."], "values": {"unscreened_plasma_energy_of_free_electrons_eV": 3.4, "least_unscreened_plasma_energy_over_polarisations_eV": 2.27, "polarisation_of_plasmon_and_onset": "along a", "lowest_plasmon_eV": 14.93, "interband_onset_eV": null, "reflectance_percent": {"450 nm": 52, "550 nm": 54, "633 nm": 59, "650 nm": 60}, "permittivity_at_633_nm": {"ε1": -4.5, "ε2": 21}, "interband_ε2": {"0.5 eV": 66, "0.75 eV": 44, "1 eV": 42, "1.25 eV": 38, "1.5 eV": 33, "2 eV": 20, "3 eV": 15, "5 eV": 9.0}, "plasmonic_quality_−ε1/ε2_at_633_nm": 0.22, "colour_CIELAB": {"L*": 79, "a*": 3, "b*": 3, "C*": 4}, "sunlight_absorbed_by_an_opaque_piece_percent": 39, "daylight_through_a_10_nm_film_percent": 24, "width_of_hyperbolic_range_eV": 0.0, "absorption_of_a_small_sphere_in_water_um2_per_um3": {"400 to 700 nm": 15, "700 to 1350 nm": 4.2}, "mean_interband_ε2_from_800_to_2500_nm": 42}, "structure": {"cell": {"a": 4.282, "b": 25.874, "c": 4.357}, "sites": [["La", "2a", 0, 0, 0], ["La", "4j", 0, 0.3164, 0.5], ["Ni", "4i", 0, 0.1284, 0], ["Ge", "2c", 0.5, 0, 0.5], ["Ge", "4i", 0, 0.221, 0], ["Ge", "4i", 0, 0.4109, 0], ["Ge", "4j", 0, 0.0889, 0.5]], "relaxed_in": "r²SCAN", "starting_structure": "a calculated one from the Alexandria database"}, "ground_state": {"method": "r²SCAN", "program": "dft", "energy_above_hull_meV_per_atom": 49, "magnetic_order": "none"}, "notes_on_the_results": {"notes": ["The free electrons' plasma energy is 3.40 eV (4.2 along a, 2.3 along b and 3.4 along c). The plasmon is given for light polarised along a, where the crystal conducts best. That polarisation's ε₁ first rises through zero at 2.35 eV, but with an ε₂ of 16 that is too damped to count as a plasmon. The lowest zero that is sharp, or has little loss, is the plasmon at 14.93 eV.", "For light polarised along a, the ε₂ of the transitions between bands is already over 1 at 0.3 eV, the lowest energy that is looked at, so no onset is given. A clear window, in which it stays under 1 just above the plasmon, is looked for only where the plasmon lies under 5 eV.", "The absorption of a small sphere of it in water has no strong, clear peak between 0.5 and 5 eV, but rises to 59 μm² per μm³ by 5 eV. The sphere's plasmon needs ε₁ near −3.5 and a small ε₂.", "From 0.3 eV, the lowest energy that is looked at, to 1.55 eV, ε₁ is negative for one polarisation and positive for another, and that is the widest of several such stretches. But to count as hyperbolic it has to be larger in size than ε₂ in both, and no such range is 0.05 eV wide. Within that stretch it comes nearest at 0.81 eV, where ε is −11 + 40i along a, 14 + 51i along b and −9.6 + 44i along c."]}, "run_times": {"this_property": ["r²SCAN single point with independent-particle optics (12 atoms, 240 k-points, 200 bands, k·p interpolation between the k-points): 4.5 min on 4 vCPUs (AMD EPYC)."]}}